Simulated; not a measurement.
{"formula": "CsMnGa2(PO4)3·2H2O", "space_group": "C2/c", "property": "magnetic ordering temperature, exchange couplings and magnons", "method": {"name": "r²SCAN+U (U = 1.7 eV on Mn) fit to collinear orders' energies, with a classical Monte Carlo", "program": "The DFT code and UppASD 6.0.2", "known_error": "On oxides and fluorides with a U it was mostly too low, and came within a quarter of the measured ordering temperature for 7 of 9 in our first test but only 1 of 11 in a second, where it gave 0.1 to 2 times the measured one, and it was far too high for a ferromagnetic iodide."}, "notes": ["These values belong to the calculated collinear order, which may well not be the real one, and another order would have others.", "The couplings are from the energies of collinear orders, with the relaxed crystal held. 15 runs were made, in cells of up to 100 atoms. The k-meshes have 9 to 18 points.", "The remaining notes are on the crystal's structure and ground state.", "In our tests on oxides of divalent Mn or Ni, the gap in r²SCAN with a U was mostly too narrow, by up to 1.8 eV.", "r²SCAN+U can choose the wrong magnetic order, or give one to a crystal that really has none."], "caution": "The crystal's structure or ground state is in some doubt; see the notes after the results.", "structure": {"cell": {"a": 13.51, "b": 10.38, "c": 8.91, "beta": 108.99}, "sites": [["Cs", "4e", 0, 0.1397, 0.25], ["Mn", "4e", 0, 0.7836, 0.25], ["Ga", "8f", 0.1705, 0.4256, 0.5756], ["H", "8f", 0.1654, 0.1212, 0.007], ["H", "8f", 0.1578, 0.2671, 0.0522], ["P", "4e", 0, 0.5047, 0.25], ["P", "8f", 0.2111, 0.1286, 0.6713], ["O", "8f", 0.0561, 0.4157, 0.3888], ["O", "8f", 0.0747, 0.4018, 0.7046], ["O", "8f", 0.0995, 0.1064, 0.6666], ["O", "8f", 0.1186, 0.1953, 0.9898], ["O", "8f", 0.208, 0.4118, 0.1664], ["O", "8f", 0.2295, 0.0477, 0.5376], ["O", "8f", 0.2369, 0.2721, 0.6575]], "relaxed_in": "r²SCAN+U (U = 1.7 eV on Mn)", "starting_structure": "a measured one from the Crystallography Open Database"}, "values": {"curie_temperature_K": null}, "ground_state": {"method": "r²SCAN+U", "program": "dft", "energy_above_hull_meV_per_atom": 0, "magnetic_order": "ferromagnetic", "kind_of_order_is_decided_in_this_method": false}, "notes_on_the_results": {"notes": ["They are fitted to E = −Σ J e·e over pairs of unit vectors, so a positive J favours parallel spins. There are 6 couplings, out to 9.2 Å, which take in those of longer bonds. Of the couplings, 1 is too small to tell from none, and taken as none. The fit misses the energies by 0.00 meV per spin, where those energies span 0.02 meV per spin. The spins are Mn 5.0 μB, by the orders' net moments.", "No coupling reaches 0.01 meV, so its spins are as good as free, and there are no values.", "The remaining notes are on the crystal's structure and ground state.", "The magnetic order is undecided, since the lowest states are too close to rank with confidence.", "The gap depends on the order: in r²SCAN+U and on the same k-points, another state, with opposed spins and no net moment, has a gap that is 0.06 eV wider."]}, "run_times": {"this_property": ["r²SCAN+U single point, 15 runs (spin-polarised): from 17 s (50 atoms, 18 k-points) to 45 s (100 atoms, 12 k-points) on 16 vCPUs (AMD EPYC), summing to 7.3 min."]}}